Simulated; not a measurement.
{"formula": "CaScPd6", "space_group": "P4/mmm", "property": "Bader charges", "method": {"name": "r²SCAN, with Bader's analysis of the density", "program": "our DFT code", "known_error": "In our tests on over 100 crystals, our DFT code's and VASP's mean charges of an element differed by 0.01 e in the median, and by about 0.3 e at most, in perchlorates, where our DFT code's match a calculation with all the electrons."}, "notes": ["A Bader charge is not an oxidation state: in a salt it's usually smaller, and in an alloy it also counts how the atoms share the space.", "Our own script averages the atoms' charges, and gives any maximum of the density on a bond between two like atoms of a non-metal or metalloid to those atoms.", "Electrons between the atoms, as in an electride, count as an atom's unless the density has a maximum there."], "structure": {"cell": {"a": 4.042, "c": 8.037}, "sites": [["Ca", "1a", 0, 0, 0], ["Sc", "1b", 0, 0, 0.5], ["Pd", "1c", 0.5, 0.5, 0], ["Pd", "1d", 0.5, 0.5, 0.5], ["Pd", "4i", 0, 0.5, 0.2622]], "relaxed_in": "r²SCAN", "starting_structure": "a calculated one, made by putting other elements into a structure from the Materials Project or the Crystallography Open Database and relaxing it with the learned potential PET-OMat"}, "values": {"mean_charges_e": {"Ca": 1.33, "Sc": 1.67, "Pd": -0.5}, "mean_basin_volumes_Å3": {"Ca": 11.4, "Sc": 9.8, "Pd": 18.3}}, "ground_state": {"method": "r²SCAN", "program": "our DFT code", "energy_above_hull_meV_per_atom": 25, "magnetic_order": "none"}, "run_times": {"this_property": ["Our DFT code, r²SCAN single point with Bader charges (8 atoms, 648 k-points): 20 s on 4 vCPUs (AMD EPYC)."]}}